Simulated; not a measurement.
{"formula": "MgPd5In4", "space_group": "P4/mmm", "property": "plasma frequency and Fermi velocity", "method": {"name": "r²SCAN", "program": "The DFT code and BoltzTraP2 26.3.1", "known_error": "In our tests on 28 metals, its plasma frequencies missed the measured ones by 13% in the median and were mostly too high, most of all in the magnets Fe and FeSn, at 1.7 and 2.6 times the measured."}, "notes": ["BoltzTraP2 interpolated the bands from 1965 irreducible k-points. The sums over the Fermi surface are at 300 K, without spin–orbit coupling. The plasma frequency is Drude's, unscreened. All electrons are taken to have one mean free path λ, which isn't calculated. Correlations that make electrons heavier are left out."], "values": {"plasma_frequency_eV": 7.14, "rms_fermi_velocity_1e5_m_per_s": 10.0, "resistivity_times_mean_free_path_1e-16_ohm_m2": 9.88, "lowest_plasma_frequency_eV": 6.46, "highest_plasma_frequency_eV": 7.46, "resistivity_times_mean_free_path_along_best_axis_1e-16_ohm_m2": 8.97, "resistivity_times_mean_free_path_along_worst_axis_1e-16_ohm_m2": 12.4}, "structure": {"cell": {"a": 3.26, "c": 16.117}, "sites": [["Mg", "1a", 0, 0, 0], ["Pd", "1d", 0.5, 0.5, 0.5], ["Pd", "2h", 0.5, 0.5, 0.0967], ["Pd", "2h", 0.5, 0.5, 0.2969], ["In", "2g", 0, 0, 0.1948], ["In", "2g", 0, 0, 0.3981]], "relaxed_in": "r²SCAN", "starting_structure": "a calculated one from the Alexandria database"}, "ground_state": {"method": "r²SCAN", "program": "dft", "energy_above_hull_meV_per_atom": 25, "magnetic_order": "none"}, "notes_on_the_results": {"notes": ["The plasma frequency is 7.46 eV in the ab plane and 6.46 along c, with a root mean square of 7.14. On their own k-mesh, these sums have 0.33 states per eV and atom at the Fermi level.", "The resistivity times λ is 8.97 × 10⁻¹⁶ Ω m² in the ab plane and 12.4 along c, with a harmonic mean of 9.88."]}, "run_times": {"this_property": ["r²SCAN single point with band energies (10 atoms, 288 k-points, bands at 56 k-points): 20 s on 4 vCPUs (AMD EPYC).", "r²SCAN single point with band energies, 9 runs (10 atoms, 288 k-points): from 7 s (bands at 128 k-points) to 29 s (bands at 982 k-points) on 16 vCPUs (AMD EPYC), summing to 3.1 min.", "BoltzTraP2, band interpolation and Boltzmann transport, 5 runs (10 atoms, 8 bands): from 13 s (56 irreducible k-points) to 45 s (1,965 irreducible k-points) on 4 vCPUs (AMD EPYC), summing to 1.9 min.", "Together these used 58 vCPU-minutes."]}}